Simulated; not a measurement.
{"formula": "Ni3Sn4", "space_group": "C2/m", "property": "the elastic constants, and the bulk, shear and Young's moduli, in HSE06", "method": {"name": "small strains in HSE06, starting from the crystal as relaxed in HSE06", "program": "dft", "run_in": "HSE06", "as_run": ["The DFT code strained the relaxed crystal in HSE06. Its stresses are corrected for a coarse k-mesh by runs of r²SCAN. r²SCAN has next to no gap there, so that correction is rough."], "in_general": "The crystal is relaxed in HSE06, with D3 dispersion if its ground state is in HSE06+D3 or has layers, chains or molecules, and strained slightly along each independent direction, in its magnetic order. Each cell's atoms are relaxed on a coarse k-mesh, and r²SCAN's change of stress on a fine one corrects for that, except in magnetic, correlated or nearly gapless insulators. The moduli are Hill's means at 0 K. The DFT code relaxes the crystal and each strained cell's atoms, and gives the stresses. Our own scripts combine them and fit the constants.", "caveats": ["Those differ slightly, which adds to the error of any difference between the runs, and can by itself fail a check."]}, "caution": "Some of these results are doubtful; see the notes after them.", "values": {"bulk_modulus_in_HSE06_in_GPa": 115, "shear_modulus_in_HSE06_in_GPa": 55, "Young's_modulus_in_HSE06_in_GPa": 142}, "structure": {"cell": {"a": 12.233, "b": 3.97, "c": 5.235, "beta": 104.73}, "sites": [["Ni", "2a", 0, 0, 0], ["Ni", "4i", 0.2148, 0, 0.3353], ["Sn", "4i", 0.1714, 0, 0.8137], ["Sn", "4i", 0.4278, 0, 0.6861]], "relaxed_in": "HSE06", "starting_structure": "a measured one from the Crystallography Open Database"}, "notes_on_the_results": {"notes": ["The DFT code strained the relaxed crystal in HSE06. Its stresses are corrected for a coarse k-mesh by runs of r²SCAN. r²SCAN has next to no gap there, so that correction is rough.", "Elastic constants in GPa (atoms relaxed under strains of about 2%, x along a and y in the plane of a and b): C₁₁ = 204, C₁₂ = 79.0, C₁₃ = 66.7, C₂₂ = 174, C₂₃ = 94.4, C₃₃ = 182, C₄₄ = 76.9, C₅₅ = 54.5, C₆₆ = 54.1, C₁₅ = −31.1, C₂₅ = 8.2, C₃₅ = −4.3, C₄₆ = 13.2.", "A polycrystal, by Hill's mean: bulk modulus 115 GPa, shear modulus 55.0 GPa, Young's modulus 142 GPa, Poisson's ratio 0.29.", "With 147 k-points on the coarse mesh in place of 100, the bulk and shear moduli are 115 and 53.1 GPa, and single strains' stiffnesses move by up to 14%.", "Held at the hybrid's lattice and not its own, and with its atoms relaxed, r²SCAN gives a bulk modulus of 118 GPa and a shear modulus of 56.0 GPa."], "on_the_method": {"caveats": ["With 147 k-points on the coarse mesh in place of 100, the bulk and shear moduli are 115 and 53.1 GPa, and single strains' stiffnesses move by up to 14%."]}}, "run_times": {"this_calculation": ["r²SCAN relaxation in a fixed cell for the elastic constants, 9 runs (7 atoms, 3,757 k-points): from 2.8 min (5 steps) to 7.8 min (6 steps) on 16 vCPUs, summing to 46 min.", "HSE06 relaxation in a fixed cell for the elastic constants, 8 runs (7 atoms, 100 k-points): from 2.8 min to 7.6 min (both of those: 5 steps) on 16 vCPUs, summing to 31 min.", "r²SCAN single point for the elastic constants, 16 runs (7 atoms): from 7 s (100 k-points) to 11 s (147 k-points) on 4 vCPUs (Intel Xeon), summing to 2.4 min.", "r²SCAN single point for the elastic constants, 8 runs (7 atoms, 3,757 k-points): 38 s to 2.0 min each on 16 vCPUs, summing to 9.8 min.", "HSE06 single point for the elastic constants, 8 runs (7 atoms, 147 k-points): 68 s to 21 min each on 16 vCPUs, summing to 36 min.", "Together these used 33 vCPU-hours."]}}